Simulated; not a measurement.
{"formula": "ThP2N4", "space_group": "C2", "property": "band gap", "method": {"name": "HSE06, without phonons or spin–orbit coupling, but for the values that name the coupling", "program": "dft", "known_error": "In our tests on 150 semiconductors to which it gave 1 to 4 eV, HSE06 missed the measured gap by 0.3 eV on average, and was up to about 1 eV too narrow in ionic ones."}, "notes": ["HSE06's band edges were sought on its k-mesh, at points where the ground state's bands lie at or near their edges, and where its own levels pointed to a narrower gap. So a place that symmetry doesn't fix is usually taken from those bands, and is only rough.", "The change that spin–orbit coupling makes to the gap is from HSE06 made self-consistent with it.", "Coordinates of k are in the reciprocal axes of the conventional cell."], "values": {"band_gap_eV": 3.01, "gap_type": "indirect", "valence_top_at": "zone-boundary point k = (1, 0, 0)", "conduction_bottom_at": "zone-boundary point k = (1, 0, −0.5)", "least_direct_gap_eV": 3.21, "least_direct_gap_at": "near k = (0.89, 0.13, −0.09)", "band_gap_with_spin_orbit_eV": 3.01, "least_direct_gap_with_spin_orbit_eV": 3.19}, "structure": {"cell": {"a": 8.86, "b": 6.096, "c": 7.423, "beta": 121.46}, "sites": [["Th", "2a", 0, 0, 0], ["Th", "2b", 0, 0.2582, 0.5], ["P", "4c", 0.0937, 0.6694, 0.3947], ["P", "4c", 0.2437, 0.392, 0.1978], ["N", "4c", 0.0338, 0.9025, 0.7007], ["N", "4c", 0.1504, 0.3032, 0.9668], ["N", "4c", 0.1901, 0.6456, 0.2482], ["N", "4c", 0.2244, 0.2297, 0.3668]], "relaxed_in": "r²SCAN", "starting_structure": "a calculated one from the Alexandria database"}, "ground_state": {"method": "r²SCAN", "program": "dft", "energy_above_hull_meV_per_atom": 232, "band_gap_eV": 2.31, "band_gap_with_spin_orbit_eV": 2.32, "magnetic_order": "none"}, "run_times": {"this_property": ["HSE06 single point with band energies, 2 runs (14 atoms): 7 s (3×3×3 k-mesh, bands at 3 k-points) and 21 s (60 k-points, bands at 4 k-points) on 16 vCPUs.", "HSE06+SOC single point with band energies (14 atoms, 3×3×3 k-mesh, bands at 3 k-points): 1.9 min on 16 vCPUs (Intel Xeon).", "Together these used 38 vCPU-minutes."]}}